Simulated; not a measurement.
{"formula": "Cu2MgGeTe4", "space_group": "I-42m", "property": "point defect", "of": {"defect": "Al on Mg's site"}, "method": {"name": "r²SCAN+rVV10 supercell at one k-point, searched from several starting structures in PBEsol, corrected for its size, and set against HSE06's band edges", "program": "VASP 6.6.1, with our DFT code for the band edges and the permittivity, and pydefect 0.10.1 for the correction", "known_error": "Twenty donors' levels were 0.15 eV from measured ones on average, but the seven deeper than 0.1 eV were 0.4 off and the worst 1.4; formation energies were 0.5 eV off for Schottky and Frenkel pairs, nearly all in halides, and a like calculation of neutral oxygen vacancies was 0.8 eV off."}, "notes": ["Only the nearest neighbours are listed, so longer bonds may be left out.", "The remaining notes are on the crystal's structure and ground state.", "The ground state's two gaps alone don't show whether spin–orbit coupling has inverted the bands.", "r²SCAN+rVV10 puts Cu's and Ag's filled d levels too high, so such a compound's gap is typically 0.6 to 1.1 eV too narrow, and can close.", "With spin–orbit coupling a gap in r²SCAN+rVV10 is usually too narrow, unless the bands are inverted, so it needn't be nearer the real one than the gap without."], "caution": "Some of these results are doubtful; see the notes after them.", "values": {"host_band_gap_eV": 0.88, "stable_charges": [1, 0], "transition_levels": [{"charges": "+1/0", "above_valence_band_eV": 0.85, "below_conduction_band_eV": 0.03, "kind": "shallow donor"}], "formation_energy_with_fermi_level_at_valence_band_top_eV": {"+1": -0.11, "0": 0.74}, "formation_energy_with_fermi_level_in_mid_gap_eV": 0.33, "growth_for_these_energies": {"favours_the_defect": "most", "chemical_potentials_from_elements_at_0_K_eV": {"Al": -1.19, "Mg": -1.92}, "in_equilibrium_with": ["the phases into which the crystal would decompose, in its place", "solid GeTe from Alexandria", "solid MgTe from the Materials Project", "solid Cu₃GeTe₄ (structure by analogy)", "solid CuAlTe₂ from the Materials Project"]}}, "structure": {"cell": {"a": 6.142, "c": 11.887}, "sites": [["Cu", "4d", 0, 0.5, 0.25], ["Mg", "2a", 0, 0, 0], ["Ge", "2b", 0, 0, 0.5], ["Te", "8i", 0.2379, 0.2379, 0.3636]], "relaxed_in": "r²SCAN+rVV10", "starting_structure": "a calculated one from the Alexandria database"}, "ground_state": {"method": "r²SCAN+rVV10", "program": "our DFT code", "energy_above_hull_meV_per_atom": 31, "magnetic_order": "none"}, "notes_on_the_results": {"notes": ["Charges from +1 to −1 were calculated, in a supercell of 48 atoms whose images lie 11.4 Å apart. There, at one mean-value k-point, away from Γ, VASP relaxed ten defect structures with PBEsol, and then, with r²SCAN+rVV10, the best at each charge that the defect held. A relaxation stops, often at its first step in the second functional, once it is predicted to gain under 4 meV more in the first or 8 meV in the second, and that gain is counted. One that runs out of steps may have up to 50 meV left. The size correction (after Kumagai and Oba) uses a static permittivity of 11.1 to 12.3 by axis, from our DFT code's perturbation theory with r²SCAN. That functional gives this crystal a direct gap of only 0.43 eV, so the permittivity is a rough one, from a coarse k-mesh that avoids the points of high symmetry.", "Aligned by the mean electrostatic potential, HSE06's valence-band top lies 0.41 eV below r²SCAN+rVV10's, and its conduction-band bottom 0.10 eV above r²SCAN+rVV10's, whose gap is 0.36 eV with the supercell's settings. These values leave out spin–orbit coupling, which narrows the ground state's gap by 0.15 eV. Unless it is said below, a deep level stays put while those edges move, so its depth changes by that edge's shift.", "The level (+1/0) is shallow: no deeper state of its electron was found by a search that began in PBEsol, and a hydrogen-like model with a calculated band mass of 0.31 free-electron masses binds it by roughly 0.032 eV.", "At a charge of +1, it has 4 Te at 2.68 Å, where Mg had 4 Te at 2.79 Å.", "These energies put the crystal 31 meV per atom above its competing phases of other formulas, so it is taken as level with them, which narrows the chemical potentials' range or fixes them.", "With the Fermi level at the valence-band top, the formation energy is 1.71 eV at a charge of −1. By these runs that charge is never stable, and in a larger cell the defect may not keep it.", "With the Fermi level less than 0.11 eV above the valence-band top its energy is below zero, so it would form until it had pushed the Fermi level back."]}, "run_times": {"this_property": ["Our DFT code, r²SCAN single point, 2 runs (8 atoms): 12 s (75 k-points) and 17 s (200 k-points) on 4 vCPUs (Intel Xeon 6975P-C).", "Our DFT code, r²SCAN single point with band energies, 3 runs (8 atoms): from 18 s (75 k-points, bands at 4 k-points) to 72 s (5×5×5 k-mesh, bands at 70 k-points) on 4 vCPUs, summing to 1.9 min.", "Our DFT code, HSE06 single point with band energies (8 atoms, 75 k-points, bands at 2 k-points): 58 s on 16 vCPUs (AMD EPYC).", "Our DFT code, HSE06 single point (8 atoms, 75 k-points): 30 s on 16 vCPUs (AMD EPYC).", "Our DFT code, r²SCAN DFPT permittivity and Born charges with their ground state (8 atoms, 32 k-points): 7.1 min on 4 vCPUs (Intel Xeon 6975P-C).", "Our DFT code, r²SCAN DFPT Γ-point phonons with their ground state (8 atoms, 32 k-points): 16 min on 4 vCPUs (AMD EPYC 9R45).", "pydefect, finite-size charge corrections, 10 runs: 2 to 4 s each on 4 vCPUs (AMD EPYC), summing to 28 s.", "Its runs, timed or not, include those on the perfect crystal, and any on an element, but not those behind its hull of competing phases."]}}